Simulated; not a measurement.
{"formula": "K2CrBr4", "space_group": "P4/mmm", "property": "Bader charges", "method": {"name": "r²SCAN+U+rVV10 (U = 1 eV on Cr), with Bader's analysis of the density", "program": "our DFT code", "known_error": "In our tests on over 100 crystals, our DFT code's and VASP's mean charges of an element differed by 0.01 e in the median, and by about 0.3 e at most, in perchlorates, where our DFT code's match a calculation with all the electrons."}, "notes": ["A Bader charge is not an oxidation state: in a salt it's usually smaller, and in an alloy it also counts how the atoms share the space.", "Our own script averages the atoms' charges, and gives any maximum of the density on a bond between two like atoms of a non-metal or metalloid to those atoms.", "The remaining notes are on the crystal's structure and ground state.", "In our tests on five chlorides and bromides, the gap in r²SCAN with a U was up to 1.5 eV too narrow.", "r²SCAN+U+rVV10 can choose the wrong magnetic order, or give one to a crystal that really has none."], "values": {"mean_charges_e": {"K": 0.85, "Cr": 1.18, "Br": -0.72}, "mean_basin_volumes_Å3": {"K": 21.4, "Cr": 17.9, "Br": 39.6}}, "structure": {"cell": {"a": 7.514, "c": 4.151}, "sites": [["K", "2e", 0, 0.5, 0.5], ["Cr", "1a", 0, 0, 0], ["Br", "4j", 0.2361, 0.2361, 0]], "relaxed_in": "r²SCAN+U+rVV10 (U = 1 eV on Cr)", "starting_structure": "a calculated one, made by putting other elements into a structure from the Materials Project or the Crystallography Open Database and relaxing it with the learned potential PET-OMat"}, "ground_state": {"method": "r²SCAN+U+rVV10", "program": "our DFT code", "energy_above_hull_meV_per_atom": 29, "magnetic_order": "antiferromagnetic"}, "notes_on_the_results": {"notes": ["The basins leave out 7% of the cell, where the density is under 0.001 electrons per bohr³."]}, "run_times": {"this_property": ["Our DFT code, r²SCAN+U+rVV10 single point with Bader charges (14 atoms, 96 k-points, spin-polarised): 21 s on 16 vCPUs (Intel Xeon)."]}}